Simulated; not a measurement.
{"material": "amorphous BaO on GaN", "family": "amorphous insulators on GaN and silicon carbide", "design": {"channel": "GaN", "host": "Ba", "guest": null, "share": 0.5, "nitrogen": 0}, "what": "one cell of amorphous BaO", "formula": "Ba44O44", "method": "Quenched from the melt with the learned potential PET-MAD, which also gave the vibrations, and relaxed with its cell in r²SCAN (our DFT code). The gap with vibrations is from one snapshot, so its difference from the gap at rest is noisy. A gap is at Γ. It passes over one filled level for every 20 anions, and up to as many empty ones that are spread over fewer than ten atoms. The optical permittivity is from r²SCAN in VASP.", "check_against_measurements": {"summary": "Barriers for holes were compared with 18 photoemission values from three groups, mostly of simple oxides on GaN. A change of insulator within one group's values was 0.63 eV off, against 1.03 eV for predicting no change, but among the metal oxides alone it was hardly better than predicting no change. Barriers for electrons failed the same check (1.6 eV off, no better than no change), and oxynitrides, the interface's own dipole and the other properties are unchecked.", "properties": {"barrier for holes": {"bar": "missed, with an error in a change of 0.63 eV, where 0.5 was allowed and predicting no change gives 1.03", "least_change_taken_as_resolved": "0.65 eV"}}, "failed": {"barrier for electrons": "an error in a change of 1.63 eV, against a bar of 0.50 and 1.60 for predicting no change"}}, "known_limit": "Against 12 measured cases on GaN and SiC, ten of this method's conduction edges were within about 0.8 eV, as often high as low. MgO's was about 3 eV too low, and that of an oxide of Al and Ti 1.5 eV too high. So a change in the barrier for electrons between insulators was no better than predicting none.", "caveats": ["By our own rule, a cell is partly crystallised if its cations' strongest Bragg peak is over half a perfect crystal's. Glassy ones have 0.15 to 0.4 of it, and some lie between.", "The hybrid's gaps of these glasses can miss those of real films by about 2 eV either way. Silica's is 9.9 eV against a measured 8.9 (Afanas'ev and Stesmans, 2000), and MgO's barriers on GaN are 2.3 eV for holes and 0.1 for electrons, against a measured 1.2 and 2.8 (Supardan and colleagues, 2019)."], "quench_ps": 14.1, "partly_crystallised": false, "gap_ev": {"r2scan": 2.13, "hse06": 2.991, "dielectric_dependent_pbe0": 3.854, "dielectric_dependent_pbe0_with_vibrations": 3.607}, "cations": {"Ba": {"anions_around": 4.75, "median_bond_angstrom": 2.644}}, "largest_force_left_ev_angstrom": 0.033, "structure_from_learned_potential": {"lattice_angstrom": [[12.954, 0.0, 0.0], [0.0, 12.954, 0.0], [0.0, 0.0, 12.954]], "sites_fractional": [["Ba", 0.8484, 0.2358, 0.6744], ["O", 0.6779, 0.1403, 0.7173], ["Ba", 0.269, 0.1015, 0.1976], ["Ba", 0.3889, 0.7053, 0.9068], ["Ba", 0.3342, 0.4554, 0.8003], ["Ba", 0.1613, 0.9953, 0.643], ["O", 0.7987, 0.714, 0.3395], ["Ba", 0.0598, 0.859, 0.144], ["O", 0.4475, 0.1433, 0.2572], ["Ba", 0.147, 0.1856, 0.9575], ["Ba", 0.9828, 0.2841, 0.1798], ["O", 0.5481, 0.7555, 0.3724], ["Ba", 0.6573, 0.7609, 0.2018], ["O", 0.3666, 0.5336, 0.2732], ["O", 0.5874, 0.9154, 0.6191], ["O", 0.1454, 0.824, 0.7663], ["Ba", 0.1711, 0.654, 0.6566], ["O", 0.8285, 0.412, 0.2561], ["Ba", 0.8874, 0.0798, 0.9464], ["Ba", 0.6915, 0.7934, 0.4973], ["O", 0.9825, 0.2328, 0.8333], ["Ba", 0.4118, 0.8243, 0.645], ["O", 0.3616, 0.6292, 0.7218], ["O", 0.0597, 0.0284, 0.0228], ["O", 0.0042, 0.4616, 0.0488], ["Ba", 0.8212, 0.0233, 0.2477], ["Ba", 0.4444, 0.3415, 0.3027], ["Ba", 0.1361, 0.2737, 0.7046], ["Ba", 0.9557, 0.4265, 0.8676], ["Ba", 0.6155, 0.1438, 0.1277], ["O", 0.8108, 0.1775, 0.1019], ["Ba", 0.7245, 0.5363, 0.3721], ["Ba", 0.4891, 0.9595, 0.3385], ["O", 0.3274, 0.0842, 0.0072], ["O", 0.816, 0.9068, 0.8712], ["Ba", 0.9872, 0.3624, 0.4449], ["Ba", 0.176, 0.5615, 0.3902], ["O", 0.0077, 0.8896, 0.5609], ["Ba", 0.5955, 0.0888, 0.5554], ["O", 0.2181, 0.1148, 0.7855], ["O", 0.573, 0.0986, 0.9453], ["O", 0.9178, 0.2041, 0.3391], ["O", 0.7953, 0.3711, 0.5204], ["O", 0.9577, 0.7232, 0.0514], ["O", 0.1336, 0.467, 0.7809], ["O", 0.3221, 0.9144, 0.2493], ["O", 0.0279, 0.205, 0.5721], ["Ba", 0.5059, 0.5448, 0.1119], ["Ba", 0.7524, 0.4051, 0.0853], ["O", 0.0214, 0.5782, 0.5199], ["Ba", 0.1996, 0.4635, 0.1257], ["O", 0.7143, 0.5903, 0.0949], ["O", 0.2318, 0.2817, 0.1132], ["Ba", 0.6357, 0.2666, 0.8555], ["Ba", 0.8701, 0.5524, 0.6428], ["Ba", 0.8016, 0.7149, 0.9504], ["O", 0.1153, 0.7046, 0.2771], ["O", 0.6278, 0.9549, 0.1928], ["Ba", 0.4076, 0.2821, 0.0199], ["Ba", 0.0877, 0.646, 0.9294], ["Ba", 0.4685, 0.9421, 0.0465], ["Ba", 0.7373, 0.2678, 0.3648], ["O", 0.0786, 0.4301, 0.2839], ["O", 0.9864, 0.9368, 0.3087], ["O", 0.3626, 0.4934, 0.9894], ["O", 0.4273, 0.8934, 0.8481], ["O", 0.7344, 0.066, 0.4279], ["O", 0.4514, 0.2937, 0.8188], ["O", 0.775, 0.3938, 0.7674], ["Ba", 0.6443, 0.9613, 0.81], ["Ba", 0.9511, 0.8377, 0.7417], ["O", 0.2792, 0.7107, 0.4902], ["Ba", 0.9442, 0.5816, 0.1951], ["Ba", 0.2129, 0.8709, 0.4102], ["Ba", 0.4468, 0.6114, 0.4427], ["Ba", 0.3142, 0.7284, 0.1904], ["Ba", 0.97, 0.7607, 0.4137], ["Ba", 0.6294, 0.4367, 0.6155], ["O", 0.5651, 0.3472, 0.1349], ["O", 0.2266, 0.7586, 0.0167], ["O", 0.5611, 0.4203, 0.431], ["O", 0.9257, 0.6531, 0.8059], ["Ba", 0.9426, 0.058, 0.4681], ["O", 0.6963, 0.6083, 0.5623], ["O", 0.4841, 0.7423, 0.0805], ["Ba", 0.4074, 0.0977, 0.8062], ["Ba", 0.2136, 0.9274, 0.9177], ["O", 0.3216, 0.9647, 0.5447]]}, "structure_after_r2scan": {"lattice_angstrom": [[12.835, -0.164, 0.432], [-0.164, 12.681, 0.413], [0.432, 0.413, 13.345]], "sites_fractional": [["Ba", 0.8462, 0.2254, 0.6732], ["O", 0.6522, 0.1513, 0.7108], ["Ba", 0.2492, 0.0963, 0.186], ["Ba", 0.3991, 0.7113, 0.9178], ["Ba", 0.3358, 0.4604, 0.8157], ["Ba", 0.1789, 0.0137, 0.6269], ["O", 0.7959, 0.7137, 0.3403], ["Ba", 0.0723, 0.8632, 0.1485], ["O", 0.4317, 0.1445, 0.2309], ["Ba", 0.1568, 0.2013, 0.9453], ["Ba", 0.9907, 0.283, 0.1765], ["O", 0.5391, 0.759, 0.3723], ["Ba", 0.6565, 0.768, 0.2057], ["O", 0.3688, 0.5298, 0.276], ["O", 0.5899, 0.9, 0.635], ["O", 0.1571, 0.8454, 0.7558], ["Ba", 0.1624, 0.6474, 0.666], ["O", 0.8281, 0.4118, 0.2646], ["Ba", 0.8949, 0.0786, 0.9536], ["Ba", 0.6778, 0.7906, 0.4918], ["O", 0.9808, 0.2291, 0.8283], ["Ba", 0.4003, 0.8284, 0.6609], ["O", 0.3422, 0.6441, 0.745], ["O", 0.0673, 0.0415, 0.03], ["O", 0.0094, 0.4775, 0.0436], ["Ba", 0.8271, 0.0192, 0.2519], ["Ba", 0.4387, 0.3337, 0.3037], ["Ba", 0.1279, 0.2792, 0.6919], ["Ba", 0.9597, 0.428, 0.8656], ["Ba", 0.6226, 0.1472, 0.1242], ["O", 0.8192, 0.1923, 0.0999], ["Ba", 0.7149, 0.5289, 0.3785], ["Ba", 0.4729, 0.9649, 0.3356], ["O", 0.3244, 0.0982, 0.9946], ["O", 0.8234, 0.9159, 0.861], ["Ba", 0.9695, 0.3573, 0.4376], ["Ba", 0.1707, 0.5483, 0.3937], ["O", 0.0323, 0.8819, 0.5509], ["Ba", 0.5863, 0.0724, 0.556], ["O", 0.2302, 0.1293, 0.7681], ["O", 0.5843, 0.0982, 0.9495], ["O", 0.9129, 0.1905, 0.334], ["O", 0.7767, 0.3396, 0.514], ["O", 0.9662, 0.7394, 0.0506], ["O", 0.1394, 0.4576, 0.7795], ["O", 0.3116, 0.912, 0.2463], ["O", 0.0248, 0.1928, 0.5665], ["Ba", 0.5149, 0.5499, 0.1129], ["Ba", 0.7642, 0.4092, 0.097], ["O", 0.0063, 0.5529, 0.5187], ["Ba", 0.2025, 0.4721, 0.1252], ["O", 0.718, 0.5991, 0.0983], ["O", 0.2199, 0.2853, 0.1049], ["Ba", 0.6508, 0.2728, 0.8598], ["Ba", 0.8498, 0.5578, 0.6476], ["Ba", 0.8116, 0.7226, 0.9557], ["O", 0.1121, 0.6989, 0.284], ["O", 0.6331, 0.9629, 0.1964], ["Ba", 0.4131, 0.288, 0.0322], ["Ba", 0.0924, 0.6538, 0.9347], ["Ba", 0.4613, 0.9535, 0.0486], ["Ba", 0.73, 0.2516, 0.3617], ["O", 0.0758, 0.4306, 0.2791], ["O", 0.9914, 0.9326, 0.3108], ["O", 0.3708, 0.4995, 0.996], ["O", 0.425, 0.9076, 0.8528], ["O", 0.7283, 0.0376, 0.4301], ["O", 0.4711, 0.3145, 0.8318], ["O", 0.7914, 0.3933, 0.7528], ["Ba", 0.6428, 0.9617, 0.8116], ["Ba", 0.9629, 0.8431, 0.7344], ["O", 0.2711, 0.6861, 0.4967], ["Ba", 0.9477, 0.585, 0.1982], ["Ba", 0.2104, 0.8573, 0.421], ["Ba", 0.4421, 0.6007, 0.4442], ["Ba", 0.3152, 0.7273, 0.1932], ["Ba", 0.9652, 0.7519, 0.4146], ["Ba", 0.615, 0.3974, 0.6104], ["O", 0.5717, 0.3532, 0.1454], ["O", 0.234, 0.762, 0.0209], ["O", 0.5449, 0.4001, 0.4369], ["O", 0.9356, 0.6515, 0.8048], ["Ba", 0.9402, 0.046, 0.468], ["O", 0.6766, 0.5902, 0.5576], ["O", 0.492, 0.752, 0.0832], ["Ba", 0.4211, 0.12, 0.8102], ["Ba", 0.2169, 0.9366, 0.9077], ["O", 0.3423, 0.9669, 0.522]]}, "run_times": ["r²SCAN and HSE06 on the channel's crystal in our DFT code (4 atoms): 11 s on 16 vCPUs (Intel Xeon).", "melt, quench and vibrations of the glass with PET-MAD, 6 runs (88 atoms): 935 to 1,506 s each on 4 vCPUs (AMD EPYC).", "r²SCAN relaxation of the glass in our DFT code, 6 runs (88 atoms): 201 to 2,735 s each on 16 vCPUs (AMD EPYC, Intel Xeon).", "levels of the glass in our DFT code, once with HSE06 and twice with dielectric-dependent PBE0, 6 runs (88 atoms): 299 to 526 s each on 16 vCPUs (AMD EPYC, Intel Xeon).", "melt and quench of the insulator on the channel with PET-MAD, 10 runs (271 atoms): 579 to 2,046 s each on 16 vCPUs (AMD EPYC, Intel Xeon).", "r²SCAN relaxation of the stack in our DFT code, 10 runs (361 atoms): 545 to 1,443 s each on 16 vCPUs (AMD EPYC, Intel Xeon)."]}